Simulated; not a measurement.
{"material": "Nb₆C₅ on SiGe(001)", "family": "metallic compounds on silicon and germanium", "design": {"semiconductor": "SiGe", "face": "(001)", "contact": "Nb6C5"}, "name": "Nb₆C₅ on SiGe(001)", "semiconductor": "SiGe", "semiconductor_face": "(001)", "contact": "Nb6C5", "contact_structure": "relaxed from COD 1536531", "contact_space_group": "C2/m", "spin": "none, so any magnetic order is left out", "terminating_element": null, "segregated_element": null, "method": "Periodic cells of alternating semiconductor and contact, each with two interfaces and its own orientation of the contact, which takes the strain. The learned potential PET-MAD chose each cell's endings and arrangement. Our DFT code then relaxed all but the semiconductor's middle in r²SCAN (PAW, 480 eV). A barrier joins r²SCAN's Fermi level to the bulk's HSE06 band edges through the electrostatic potential in that middle, with spin–orbit coupling in the valence edge. It and the interface energy are means of the cell's two interfaces. The interface energy is against the bulk semiconductor and the strained contact, whose strain energy is the learned potential's, at the chemical potentials given, which are in the middle of any range that is left free, and against the pure element for any added atoms. That with no reservoir has each cell at the potentials that favour it least, of those that the two crystals allow. A relaxation has settled once its forces are under 0.12 eV/Å and the next step promises under 0.03 eV, or once they are under 0.35 eV/Å and two steps have gained under 0.03 eV.", "check_against_measurements": {"summary": "This method failed its comparison with measurements on such contacts. Against published barriers of 12 compound contacts on Si and Ge, half of them sputtered nitrides and most with one reading, it was 0.30 eV off (root mean square). The difference between two contacts was 0.36 eV off, which is worse than the 0.26 eV of predicting none, and had the right sign in only 7 of 18 pairs that differ by 0.2 eV or more. Three of the nitrides, including the worst miss, had an amorphous layer at the interface, which the calculation lacks, but it fails without them too. SiGe and interface energies are unchecked. So these values are this method's, and aren't known to be a real contact's.", "properties": {}}, "notes": ["every interface is clean and at 0 K; the search lets the outer 3 to 4 Å of each crystal mix, which for a reactive metal can take up most or all of the contact, as that may be only 11 Å thick", "the search is short and can miss the lowest arrangement, and the barriers have no image lowering or band bending", "the k-mesh is shifted to leave out the zone's centre, so states at a band's very edge aren't sampled; a negative barrier means that the Fermi level lies in the band, and its size is rough", "VASP supplied the band edges' small steps from the k-mesh to the true extrema, and the spin–orbit shift", "SiGe is an ordered crystal, which stands for the alloy with equal parts"], "electron_barrier_eV": 0.52, "hole_barrier_eV": 0.52, "hse06_band_gap_eV": 1.03, "interface_energy_J_per_m2": 1.16, "interface_energy_with_no_reservoir_J_per_m2": 1.76, "values_are": "means over the cells", "cells_without_a_result": 0, "barrier_standard_error_eV": 0.1, "barrier_standard_error_is": "from the difference between a cell's two interfaces", "chemical_potentials_against_the_elements_eV": {"Si": 0.01, "Ge": 0.01, "Nb": -0.69, "C": -0.83}, "cells": [{"contact_face": "(001)", "contact_strains_percent": [1.1, -2.8], "area_angstrom2": 76.9, "formula": "C39Ge40Nb54Si38", "electron_barrier_eV": 0.52, "hole_barrier_eV": 0.52, "interface_energy_J_per_m2": 1.1, "rough_electron_barriers_at_the_semiconductors_upper_and_lower_faces_from_the_field_in_its_middle_eV": [0.42, 0.61], "k_mesh": [6, 2, 1], "largest_force_eV_per_angstrom": 0.058, "relaxation_settled": true, "thickest_mixed_layer_angstrom": 0.0, "contact_atoms": 93, "contact_atoms_over_3.6_angstrom_from_the_semiconductors": 67, "structure_from_the_learned_potential": {"lattice_angstrom": [[3.921, 3.921, 0.0], [-11.762, 7.841, 0.0], [1.604, -2.551, 36.415]], "species": ["Nb", "Nb", "Nb", "Nb", "Nb", "Nb", "Nb", "Nb", "Nb", "C", "C", "C", "C", "C", "C", "C", "C", "C", "Nb", "Nb", "Nb", "Nb", "Nb", "Nb", "Nb", "Nb", "Nb", "Ge", "Ge", "Ge", "Ge", "Ge", "Ge", "Ge", "Si", "Si", "Si", "Si", "Si", "Ge", "Ge", "Ge", "Ge", "Ge", "Si", "Si", "Si", "Si", "Si", "Ge", "Ge", "Ge", "Ge", "Ge", "Si", "Si", "Si", "Si", "Si", "Ge", "Ge", "Ge", "Ge", "Ge", "Si", "Si", "Si", "Si", "Si", "Ge", "Ge", "Ge", "Ge", "Ge", "Si", "Si", "Si", "Si", "Si", "Ge", "Ge", "Ge", "Ge", "Ge", "Si", "Si", "Si", "Si", "Si", "Si", "Ge", "Ge", "Ge", "Ge", "Ge", "Si", "Si", "Si", "Ge", "Ge", "Si", "Ge", "Si", "Si", "Si", "Nb", "Nb", "Nb", "Nb", "Nb", "Nb", "Nb", "Nb", "Nb", "C", "C", "C", "C", "C", "C", "C", "C", "C", "Nb", "Nb", "Nb", "Nb", "Nb", "Nb", "Nb", "Nb", "Nb", "C", "C", "C", "C", "C", "C", "Nb", "Nb", "Nb", "Nb", "Nb", "Nb", "Nb", "Nb", "Nb", "C", "C", "C", "C", "C", "C", "C", "C", "C", "Nb", "Nb", "Nb", "Nb", "Nb", "Nb", "Nb", "Nb", "Nb", "C", "C", "C", "C", "C", "C"], "cartesian_positions_angstrom": [[-6.785, 5.169, -15.236], [-5.834, 8.159, -15.222], [-3.582, 6.098, -15.207], [-8.836, 7.413, -15.192], [-8.112, 10.402, -15.177], [-0.599, 6.831, -15.206], [1.634, 4.795, -15.179], [0.713, 1.579, -15.168], [-1.546, 3.875, -15.18], [-5.4, 6.483, -13.994], [-4.529, 9.515, -13.939], [-1.052, 2.086, -13.903], [1.99, 2.972, -13.875], [-0.19, 5.187, -13.905], [-7.599, 8.655, -13.893], [-3.195, 4.298, -13.909], [-2.362, 7.303, -13.886], [-10.644, 7.759, -13.85], [0.224, 3.403, -12.749], [-4.97, 4.748, -12.799], [-7.148, 6.857, -12.788], [-4.102, 7.743, -12.727], [-6.257, 9.958, -12.719], [3.293, 4.262, -12.655], [-2.82, 2.533, -12.711], [-9.285, 9.055, -12.641], [-1.896, 5.611, -12.611], [-7.068, 5.194, -10.707], [-8.559, 7.323, -10.702], [-4.264, 3.419, -10.686], [0.404, 4.872, -10.545], [-8.046, 10.457, -10.47], [-3.883, 6.222, -10.478], [0.028, 1.766, -10.428], [-1.792, 5.896, -9.258], [-6.012, 9.988, -9.21], [-1.898, 1.815, -8.977], [1.924, 1.99, -8.975], [-5.695, 5.839, -8.905], [-5.912, 7.934, -7.744], [-1.974, 3.914, -7.747], [-9.824, 7.862, -7.603], [-1.899, 7.759, -7.599], [1.958, 3.886, -7.503], [0.011, -0.002, -6.194], [-3.936, 7.852, -6.295], [-7.833, 7.85, -6.268], [-0.059, 3.92, -6.249], [-3.872, 3.912, -6.243], [0.0, 1.96, -4.852], [-7.841, 5.881, -4.852], [-7.841, 9.802, -4.852], [0.0, 5.881, -4.852], [-3.921, 5.881, -4.852], [-5.881, 9.802, -3.465], [-1.96, 5.881, -3.465], [-5.881, 5.881, -3.465], [1.96, 1.96, -3.465], [-1.96, 1.96, -3.465], [-9.802, 7.841, -2.079], [-5.881, 3.921, -2.079], [-5.881, 7.841, -2.079], [1.96, 3.921, -2.079], [-1.96, 3.921, -2.079], [-3.921, 7.841, -0.693], [0.0, 3.921, -0.693], [-3.921, 3.921, -0.693], [-7.841, 7.841, -0.693], [0.0, 0.0, -0.693], [-7.841, 5.881, 0.693], [0.0, 5.881, 0.693], [-3.921, 5.881, 0.693], [-7.841, 9.802, 0.693], [0.0, 1.96, 0.693], [-1.96, 5.881, 2.079], [1.96, 1.96, 2.079], [-1.96, 1.96, 2.079], [-5.881, 5.881, 2.079], [-5.881, 9.802, 2.079], [-5.881, 3.921, 3.465], [1.96, 3.921, 3.465], [-1.96, 3.921, 3.465], [-5.881, 7.841, 3.465], [-9.802, 7.841, 3.465], [0.0, 3.921, 4.852], [-7.841, 7.841, 4.852], [0.0, 0.0, 4.852], [-3.921, 3.921, 4.852], [-3.921, 7.841, 4.852], [-9.638, 5.69, 7.317], [-0.11, 5.887, 6.181], [-7.825, 9.821, 6.258], [-0.095, 1.908, 6.325], [-3.91, 5.934, 6.236], [-7.639, 5.847, 6.159], [-5.801, 5.905, 7.696], [-2.122, 1.867, 7.583], [-1.99, 5.987, 7.658], [-9.438, 7.43, 8.825], [-8.608, 9.954, 8.7], [0.609, 1.495, 8.696], [-2.378, 3.919, 8.794], [-5.904, 7.917, 8.9], [-5.27, 3.978, 8.898], [0.826, 4.15, 8.915], [-1.606, 1.785, 10.703], [-5.897, 6.08, 10.78], [-11.167, 7.497, 10.813], [-8.028, 8.332, 10.834], [-2.896, 7.015, 10.863], [-0.717, 4.846, 10.872], [-5.044, 9.221, 10.955], [1.495, 2.682, 10.911], [-3.774, 3.98, 11.032], [-7.619, 6.592, 12.053], [-6.779, 9.668, 12.069], [-4.634, 7.433, 12.067], [-0.303, 3.104, 12.026], [2.783, 4.015, 12.038], [-9.826, 8.747, 12.057], [-3.299, 2.199, 12.078], [-2.456, 5.302, 12.116], [-5.562, 4.382, 12.136], [-6.428, 7.821, 13.342], [0.1, 1.294, 13.314], [-8.453, 10.064, 13.335], [-7.185, 4.832, 13.371], [-9.419, 7.119, 13.356], [-1.924, 3.505, 13.358], [1.037, 4.478, 13.348], [-4.227, 5.794, 13.381], [-1.217, 6.501, 13.378], [-5.949, 6.136, 14.684], [-0.699, 4.812, 14.679], [-11.15, 7.45, 14.662], [-8.125, 8.34, 14.67], [-2.918, 7.014, 14.685], [-1.593, 1.779, 14.667], [-6.904, 9.634, 15.999], [-5.608, 4.398, 16.005], [-0.37, 3.085, 15.996], [-7.624, 6.647, 16.015], [-2.394, 5.325, 16.013], [2.844, 4.024, 16.002], [-4.637, 7.35, 16.057], [0.6, 6.034, 16.048], [-9.854, 8.659, 16.049], [-7.258, 4.82, 17.278], [-2.022, 3.503, 17.274], [-8.553, 10.046, 17.276], [-4.218, 5.684, 17.284], [1.021, 4.376, 17.284], [-9.441, 6.999, 17.292], [-6.403, 7.87, 17.305], [-1.174, 6.551, 17.294], [0.139, 1.325, 17.299], [-5.105, 9.257, 18.533], [-3.796, 4.02, 18.514], [1.439, 2.717, 18.52], [-6.038, 6.045, 18.566], [-0.803, 4.733, 18.562], [-7.338, 11.269, 18.569], [-2.831, 6.975, 18.565], [-1.511, 1.746, 18.575], [-8.054, 8.286, 18.58], [-5.529, 4.353, 19.89], [-0.278, 3.042, 19.894], [-6.827, 9.581, 19.912], [-7.724, 6.551, 19.906], [-2.5, 5.233, 19.882], [2.741, 3.931, 19.905]]}, "structure_relaxed_in_r2scan": {"lattice_angstrom": [[3.921, 3.921, 0.0], [-11.762, 7.841, 0.0], [1.564, -2.56, 36.398]], "species": ["Nb", "Nb", "Nb", "Nb", "Nb", "Nb", "Nb", "Nb", "Nb", "C", "C", "C", "C", "C", "C", "C", "C", "C", "Nb", "Nb", "Nb", "Nb", "Nb", "Nb", "Nb", "Nb", "Nb", "Ge", "Ge", "Ge", "Ge", "Ge", "Ge", "Ge", "Si", "Si", "Si", "Si", "Si", "Ge", "Ge", "Ge", "Ge", "Ge", "Si", "Si", "Si", "Si", "Si", "Ge", "Ge", "Ge", "Ge", "Ge", "Si", "Si", "Si", "Si", "Si", "Ge", "Ge", "Ge", "Ge", "Ge", "Si", "Si", "Si", "Si", "Si", "Ge", "Ge", "Ge", "Ge", "Ge", "Si", "Si", "Si", "Si", "Si", "Ge", "Ge", "Ge", "Ge", "Ge", "Si", "Si", "Si", "Si", "Si", "Si", "Ge", "Ge", "Ge", "Ge", "Ge", "Si", "Si", "Si", "Ge", "Ge", "Si", "Ge", "Si", "Si", "Si", "Nb", "Nb", "Nb", "Nb", "Nb", "Nb", "Nb", "Nb", "Nb", "C", "C", "C", "C", "C", "C", "C", "C", "C", "Nb", "Nb", "Nb", "Nb", "Nb", "Nb", "Nb", "Nb", "Nb", "C", "C", "C", "C", "C", "C", "Nb", "Nb", "Nb", "Nb", "Nb", "Nb", "Nb", "Nb", "Nb", "C", "C", "C", "C", "C", "C", "C", "C", "C", "Nb", "Nb", "Nb", "Nb", "Nb", "Nb", "Nb", "Nb", "Nb", "C", "C", "C", "C", "C", "C"], "cartesian_positions_angstrom": [[-6.746, 5.145, -15.226], [-5.774, 8.118, -15.221], [-3.516, 6.084, -15.2], [-8.771, 7.394, -15.208], [-8.061, 10.384, -15.187], [-0.545, 6.807, -15.2], [1.695, 4.782, -15.163], [0.763, 1.556, -15.177], [-1.509, 3.854, -15.176], [-5.346, 6.454, -13.988], [-4.474, 9.501, -13.953], [-1.006, 2.068, -13.892], [2.058, 2.96, -13.89], [-0.142, 5.157, -13.911], [-7.557, 8.631, -13.936], [-3.146, 4.275, -13.904], [-2.304, 7.299, -13.892], [-10.589, 7.736, -13.881], [0.284, 3.357, -12.758], [-4.911, 4.734, -12.783], [-7.09, 6.862, -12.786], [-4.048, 7.726, -12.718], [-6.214, 9.916, -12.761], [3.38, 4.24, -12.645], [-2.783, 2.503, -12.69], [-9.219, 9.04, -12.674], [-1.84, 5.586, -12.614], [-7.063, 5.217, -10.698], [-8.585, 7.329, -10.712], [-4.176, 3.456, -10.622], [0.279, 4.798, -10.525], [-8.105, 10.393, -10.497], [-3.9, 6.187, -10.483], [-0.006, 1.855, -10.422], [-1.799, 5.885, -9.219], [-6.055, 9.986, -9.184], [-1.955, 1.824, -9.013], [1.891, 2.004, -8.94], [-5.684, 5.838, -8.884], [-5.932, 7.935, -7.741], [-2.015, 3.906, -7.746], [-9.849, 7.866, -7.591], [-1.916, 7.758, -7.581], [1.94, 3.913, -7.504], [-0.012, 0.002, -6.183], [-3.953, 7.854, -6.284], [-7.85, 7.852, -6.262], [-0.076, 3.916, -6.248], [-3.894, 3.909, -6.226], [0.0, 1.96, -4.852], [-7.841, 5.881, -4.852], [-7.841, 9.802, -4.852], [0.0, 5.881, -4.852], [-3.921, 5.881, -4.852], [-5.881, 9.802, -3.465], [-1.96, 5.881, -3.465], [-5.881, 5.881, -3.465], [1.96, 1.96, -3.465], [-1.96, 1.96, -3.465], [-9.802, 7.841, -2.079], [-5.881, 3.921, -2.079], [-5.881, 7.841, -2.079], [1.96, 3.921, -2.079], [-1.96, 3.921, -2.079], [-3.921, 7.841, -0.693], [0.0, 3.921, -0.693], [-3.921, 3.921, -0.693], [-7.841, 7.841, -0.693], [0.0, 0.0, -0.693], [-7.841, 5.881, 0.693], [0.0, 5.881, 0.693], [-3.921, 5.881, 0.693], [-7.841, 9.802, 0.693], [0.0, 1.96, 0.693], [-1.96, 5.881, 2.079], [1.96, 1.96, 2.079], [-1.96, 1.96, 2.079], [-5.881, 5.881, 2.079], [-5.881, 9.802, 2.079], [-5.881, 3.921, 3.465], [1.96, 3.921, 3.465], [-1.96, 3.921, 3.465], [-5.881, 7.841, 3.465], [-9.802, 7.841, 3.465], [0.0, 3.921, 4.852], [-7.841, 7.841, 4.852], [0.0, 0.0, 4.852], [-3.921, 3.921, 4.852], [-3.921, 7.841, 4.852], [-9.612, 5.659, 7.334], [-0.1, 5.899, 6.188], [-7.79, 9.82, 6.268], [-0.094, 1.922, 6.333], [-3.939, 5.942, 6.205], [-7.63, 5.843, 6.152], [-5.802, 5.903, 7.682], [-2.116, 1.927, 7.61], [-2.028, 6.055, 7.577], [-9.478, 7.443, 8.805], [-8.582, 9.928, 8.714], [0.63, 1.518, 8.676], [-2.244, 4.028, 8.799], [-6.04, 7.895, 8.895], [-5.28, 3.992, 8.886], [0.794, 4.195, 8.91], [-1.611, 1.738, 10.744], [-5.904, 6.068, 10.794], [-11.16, 7.451, 10.837], [-8.058, 8.281, 10.851], [-2.881, 6.98, 10.863], [-0.7, 4.786, 10.912], [-5.044, 9.174, 10.964], [1.492, 2.639, 10.933], [-3.754, 3.943, 11.016], [-7.623, 6.552, 12.063], [-6.784, 9.627, 12.069], [-4.631, 7.404, 12.075], [-0.289, 3.061, 12.072], [2.786, 3.98, 12.061], [-9.84, 8.716, 12.098], [-3.305, 2.176, 12.103], [-2.455, 5.255, 12.113], [-5.544, 4.35, 12.127], [-6.437, 7.78, 13.344], [0.092, 1.255, 13.335], [-8.438, 10.023, 13.345], [-7.171, 4.797, 13.368], [-9.422, 7.092, 13.37], [-1.922, 3.47, 13.372], [1.03, 4.462, 13.372], [-4.22, 5.774, 13.383], [-1.224, 6.461, 13.379], [-5.936, 6.106, 14.686], [-0.691, 4.787, 14.695], [-11.144, 7.419, 14.675], [-8.129, 8.299, 14.681], [-2.915, 6.982, 14.69], [-1.593, 1.746, 14.681], [-6.904, 9.594, 16.001], [-5.604, 4.36, 16.003], [-0.366, 3.048, 16.002], [-7.61, 6.608, 16.009], [-2.38, 5.286, 16.011], [2.858, 3.989, 16.012], [-4.628, 7.315, 16.061], [0.608, 6.0, 16.06], [-9.847, 8.624, 16.057], [-7.257, 4.784, 17.273], [-2.021, 3.468, 17.273], [-8.552, 10.012, 17.276], [-4.211, 5.649, 17.278], [1.03, 4.343, 17.281], [-9.432, 6.966, 17.288], [-6.391, 7.841, 17.297], [-1.159, 6.524, 17.287], [0.155, 1.301, 17.298], [-5.1, 9.226, 18.513], [-3.789, 3.987, 18.497], [1.443, 2.687, 18.513], [-6.035, 6.017, 18.555], [-0.799, 4.706, 18.551], [-7.332, 11.246, 18.568], [-2.819, 6.944, 18.556], [-1.5, 1.716, 18.573], [-8.044, 8.258, 18.57], [-5.511, 4.325, 19.869], [-0.262, 3.014, 19.882], [-6.814, 9.558, 19.893], [-7.719, 6.521, 19.884], [-2.485, 5.194, 19.868], [2.741, 3.897, 19.892]]}}, {"contact_face": "(001)", "contact_strains_percent": [1.0, -2.6], "area_angstrom2": 76.9, "formula": "C39Ge40Nb56Si43", "electron_barrier_eV": 0.52, "hole_barrier_eV": 0.51, "interface_energy_J_per_m2": 1.22, "rough_electron_barriers_at_the_semiconductors_upper_and_lower_faces_from_the_field_in_its_middle_eV": [0.35, 0.7], "depth_of_the_deepest_atom_whose_bonding_differs_from_the_bulks_angstrom": 4.1, "k_mesh": [6, 2, 1], "largest_force_eV_per_angstrom": 0.112, "relaxation_settled": true, "thickest_mixed_layer_angstrom": 0.6, "contact_atoms": 95, "contact_atoms_over_3.6_angstrom_from_the_semiconductors": 67, "structure_from_the_learned_potential": {"lattice_angstrom": [[3.921, 3.921, 0.0], [-11.762, 7.841, 0.0], [2.161, -3.167, 38.092]], "species": ["Nb", "Nb", "Nb", "Nb", "Nb", "Nb", "Nb", "Nb", "Nb", "C", "C", "C", "C", "C", "C", "C", "C", "C", "Nb", "Nb", "Nb", "Nb", "Nb", "Nb", "Nb", "Nb", "Nb", "Si", "Si", "Si", "Ge", "Ge", "Ge", "Ge", "Ge", "Nb", "Si", "Si", "Si", "Si", "Si", "Ge", "Ge", "Ge", "Ge", "Ge", "Si", "Si", "Si", "Si", "Si", "Ge", "Ge", "Ge", "Ge", "Ge", "Si", "Si", "Si", "Si", "Si", "Ge", "Ge", "Ge", "Ge", "Ge", "Si", "Si", "Si", "Si", "Si", "Ge", "Ge", "Ge", "Ge", "Ge", "Si", "Si", "Si", "Si", "Si", "Ge", "Ge", "Ge", "Ge", "Ge", "Si", "Si", "Si", "Si", "Si", "Ge", "Ge", "Ge", "Ge", "Ge", "Si", "Si", "Si", "Si", "Si", "Ge", "Ge", "Ge", "Ge", "Ge", "Nb", "Si", "Si", "Si", "Si", "Si", "Nb", "Nb", "Nb", "Nb", "Nb", "Nb", "Nb", "Nb", "Nb", "C", "C", "C", "C", "C", "C", "C", "C", "C", "Nb", "Nb", "Nb", "Nb", "Nb", "Nb", "Nb", "Nb", "Nb", "C", "C", "C", "C", "C", "C", "Nb", "Nb", "Nb", "Nb", "Nb", "Nb", "Nb", "Nb", "Nb", "C", "C", "C", "C", "C", "C", "C", "C", "C", "Nb", "Nb", "Nb", "Nb", "Nb", "Nb", "Nb", "Nb", "Nb", "C", "C", "C", "C", "C", "C"], "cartesian_positions_angstrom": [[-3.07, 4.681, -15.406], [-0.817, 2.678, -15.418], [0.118, 5.611, -15.407], [2.172, 3.377, -15.421], [-2.153, 7.887, -15.385], [-5.1, 6.928, -15.376], [-10.304, 8.208, -15.407], [-7.35, 9.16, -15.385], [-8.302, 5.975, -15.348], [1.777, 5.194, -14.172], [0.944, 2.181, -14.148], [-4.312, 3.419, -14.11], [-1.231, 4.331, -14.106], [-3.43, 6.51, -14.093], [-7.763, 10.828, -14.135], [-6.5, 5.638, -14.081], [-8.664, 7.771, -14.082], [-5.604, 8.675, -14.041], [-0.377, 0.869, -13.047], [-4.735, 5.165, -12.943], [-2.518, 3.019, -12.951], [-1.7, 6.065, -12.934], [-6.923, 7.395, -12.883], [-9.098, 9.55, -12.949], [-6.075, 10.437, -12.839], [-3.841, 8.256, -12.811], [0.542, 3.917, -12.827], [2.567, 3.475, -10.978], [-3.336, 4.338, -10.866], [-10.795, 8.264, -10.888], [-0.617, 2.548, -10.855], [-4.55, 6.695, -10.716], [-7.635, 9.014, -10.64], [0.091, 5.717, -10.626], [-7.921, 6.078, -10.603], [-5.932, 4.027, -10.43], [-9.695, 9.626, -9.254], [-2.028, 5.595, -9.37], [-5.906, 9.858, -9.143], [-2.011, 1.896, -9.004], [-6.066, 6.088, -8.939], [-1.952, 7.83, -7.703], [1.972, 3.788, -7.677], [-9.792, 7.83, -7.626], [-1.962, 3.895, -7.624], [-5.877, 7.998, -7.56], [-0.007, -0.008, -6.261], [-3.88, 7.842, -6.256], [-7.853, 7.849, -6.22], [0.019, 3.914, -6.26], [-3.937, 3.928, -6.267], [0.0, 1.96, -4.852], [-7.841, 5.881, -4.852], [-7.841, 9.802, -4.852], [0.0, 5.881, -4.852], [-3.921, 5.881, -4.852], [-5.881, 9.802, -3.465], [-1.96, 5.881, -3.465], [-5.881, 5.881, -3.465], [1.96, 1.96, -3.465], [-1.96, 1.96, -3.465], [-9.802, 7.841, -2.079], [-5.881, 3.921, -2.079], [-5.881, 7.841, -2.079], [1.96, 3.921, -2.079], [-1.96, 3.921, -2.079], [-3.921, 7.841, -0.693], [0.0, 3.921, -0.693], [-3.921, 3.921, -0.693], [-7.841, 7.841, -0.693], [0.0, 0.0, -0.693], [-7.841, 5.881, 0.693], [0.0, 5.881, 0.693], [-3.921, 5.881, 0.693], [-7.841, 9.802, 0.693], [0.0, 1.96, 0.693], [-1.96, 5.881, 2.079], [1.96, 1.96, 2.079], [-1.96, 1.96, 2.079], [-5.881, 5.881, 2.079], [-5.881, 9.802, 2.079], [-5.881, 3.921, 3.465], [1.96, 3.921, 3.465], [-1.96, 3.921, 3.465], [-5.881, 7.841, 3.465], [-9.802, 7.841, 3.465], [0.0, 3.921, 4.852], [-7.841, 7.841, 4.852], [0.0, 0.0, 4.852], [-3.921, 3.921, 4.852], [-3.921, 7.841, 4.852], [0.017, 5.879, 6.242], [-7.826, 9.804, 6.317], [0.028, 1.957, 6.212], [-3.942, 5.876, 6.25], [-7.872, 5.885, 6.199], [-5.959, 5.866, 7.6], [-1.945, 5.884, 7.61], [-1.9, 1.956, 7.633], [-5.817, 9.782, 7.69], [1.908, 1.98, 7.719], [-2.05, 3.92, 8.975], [-2.04, 7.857, 8.995], [-5.797, 7.759, 9.05], [-9.675, 7.824, 9.094], [1.919, 3.988, 9.152], [-0.045, 2.05, 9.846], [-3.998, 4.106, 10.32], [-0.132, 4.698, 10.348], [-3.88, 7.026, 10.344], [-7.782, 11.236, 10.381], [-7.708, 8.192, 10.415], [1.786, 4.121, 12.226], [-5.682, 7.656, 12.245], [-1.277, 3.267, 12.237], [-6.536, 4.526, 12.276], [0.867, 1.084, 12.325], [-0.425, 6.3, 12.333], [-8.723, 6.806, 12.426], [-7.845, 9.812, 12.431], [-3.522, 5.475, 12.459], [-2.602, 1.952, 13.481], [-6.966, 6.321, 13.499], [0.422, 2.849, 13.496], [-1.729, 4.996, 13.544], [-6.093, 9.356, 13.559], [-3.929, 7.256, 13.569], [-4.819, 4.147, 13.572], [3.468, 3.754, 13.583], [-9.16, 8.497, 13.605], [-0.812, 1.62, 14.806], [-5.318, 5.922, 14.814], [-0.07, 4.587, 14.816], [-3.031, 3.614, 14.817], [-4.346, 8.875, 14.831], [2.174, 2.35, 14.837], [-2.102, 6.839, 14.834], [-10.552, 7.219, 14.857], [-7.333, 8.137, 14.86], [-1.301, 3.303, 16.144], [-7.845, 9.83, 16.159], [-6.522, 4.607, 16.147], [-5.637, 7.65, 16.157], [-0.416, 6.331, 16.144], [0.876, 1.117, 16.153], [-1.64, 5.026, 17.476], [3.584, 3.722, 17.481], [-6.862, 6.331, 17.474], [-3.918, 7.306, 17.48], [-2.615, 2.084, 17.473], [-9.152, 8.615, 17.483], [-4.848, 4.095, 17.535], [0.375, 2.797, 17.527], [-6.157, 9.326, 17.541], [-5.213, 5.92, 18.763], [0.009, 4.623, 18.763], [-10.443, 7.234, 18.764], [-2.158, 6.786, 18.766], [-0.856, 1.567, 18.762], [-7.385, 8.094, 18.765], [-3.024, 3.73, 18.766], [2.2, 2.43, 18.763], [-4.327, 8.957, 18.764], [-3.39, 5.556, 20.001], [1.832, 4.259, 19.99], [-8.616, 6.865, 19.989], [-0.4, 6.269, 20.055], [0.906, 1.049, 20.045], [-5.621, 7.571, 20.05], [-6.599, 4.624, 20.051], [-1.376, 3.327, 20.055], [-7.909, 9.864, 20.047], [-2.601, 2.018, 21.381], [-9.123, 8.551, 21.358], [-3.895, 7.226, 21.382], [-6.926, 6.346, 21.371], [-1.717, 5.053, 21.385], [3.51, 3.752, 21.365]]}, "structure_relaxed_in_r2scan": {"lattice_angstrom": [[3.921, 3.921, 0.0], [-11.762, 7.841, 0.0], [2.126, -3.237, 38.093]], "species": ["Nb", "Nb", "Nb", "Nb", "Nb", "Nb", "Nb", "Nb", "Nb", "C", "C", "C", "C", "C", "C", "C", "C", "C", "Nb", "Nb", "Nb", "Nb", "Nb", "Nb", "Nb", "Nb", "Nb", "Si", "Si", "Si", "Ge", "Ge", "Ge", "Ge", "Ge", "Nb", "Si", "Si", "Si", "Si", "Si", "Ge", "Ge", "Ge", "Ge", "Ge", "Si", "Si", "Si", "Si", "Si", "Ge", "Ge", "Ge", "Ge", "Ge", "Si", "Si", "Si", "Si", "Si", "Ge", "Ge", "Ge", "Ge", "Ge", "Si", "Si", "Si", "Si", "Si", "Ge", "Ge", "Ge", "Ge", "Ge", "Si", "Si", "Si", "Si", "Si", "Ge", "Ge", "Ge", "Ge", "Ge", "Si", "Si", "Si", "Si", "Si", "Ge", "Ge", "Ge", "Ge", "Ge", "Si", "Si", "Si", "Si", "Si", "Ge", "Ge", "Ge", "Ge", "Ge", "Nb", "Si", "Si", "Si", "Si", "Si", "Nb", "Nb", "Nb", "Nb", "Nb", "Nb", "Nb", "Nb", "Nb", "C", "C", "C", "C", "C", "C", "C", "C", "C", "Nb", "Nb", "Nb", "Nb", "Nb", "Nb", "Nb", "Nb", "Nb", "C", "C", "C", "C", "C", "C", "Nb", "Nb", "Nb", "Nb", "Nb", "Nb", "Nb", "Nb", "Nb", "C", "C", "C", "C", "C", "C", "C", "C", "C", "Nb", "Nb", "Nb", "Nb", "Nb", "Nb", "Nb", "Nb", "Nb", "C", "C", "C", "C", "C", "C"], "cartesian_positions_angstrom": [[-3.057, 4.74, -15.428], [-0.801, 2.754, -15.453], [0.16, 5.668, -15.429], [2.189, 3.43, -15.446], [-2.133, 7.968, -15.403], [-5.071, 6.984, -15.378], [-10.264, 8.27, -15.43], [-7.333, 9.241, -15.405], [-8.288, 6.028, -15.371], [1.8, 5.252, -14.203], [0.966, 2.241, -14.188], [-4.284, 3.495, -14.15], [-1.203, 4.373, -14.146], [-3.412, 6.572, -14.121], [-7.738, 10.91, -14.183], [-6.471, 5.692, -14.109], [-8.645, 7.827, -14.1], [-5.595, 8.742, -14.053], [-0.348, 0.946, -13.103], [-4.701, 5.23, -12.939], [-2.499, 3.086, -12.971], [-1.661, 6.143, -13.008], [-6.921, 7.438, -12.925], [-9.067, 9.618, -12.96], [-6.091, 10.507, -12.843], [-3.814, 8.33, -12.838], [0.561, 3.967, -12.857], [2.706, 3.527, -10.977], [-3.31, 4.327, -10.849], [-10.673, 8.515, -10.931], [-0.707, 2.614, -10.899], [-4.4, 6.706, -10.689], [-7.616, 8.998, -10.629], [-0.016, 5.792, -10.638], [-7.846, 6.058, -10.619], [-5.875, 3.982, -10.391], [-9.593, 9.694, -9.152], [-2.156, 5.619, -9.238], [-5.848, 9.838, -9.155], [-2.08, 1.873, -9.028], [-5.956, 6.033, -8.905], [-1.956, 7.812, -7.651], [1.951, 3.805, -7.647], [-9.814, 7.819, -7.643], [-1.975, 3.863, -7.599], [-5.889, 7.982, -7.578], [-0.009, -0.011, -6.248], [-3.9, 7.84, -6.248], [-7.869, 7.835, -6.227], [0.006, 3.911, -6.232], [-3.938, 3.916, -6.237], [0.0, 1.96, -4.852], [-7.841, 5.881, -4.852], [-7.841, 9.802, -4.852], [0.0, 5.881, -4.852], [-3.921, 5.881, -4.852], [-5.881, 9.802, -3.465], [-1.96, 5.881, -3.465], [-5.881, 5.881, -3.465], [1.96, 1.96, -3.465], [-1.96, 1.96, -3.465], [-9.802, 7.841, -2.079], [-5.881, 3.921, -2.079], [-5.881, 7.841, -2.079], [1.96, 3.921, -2.079], [-1.96, 3.921, -2.079], [-3.921, 7.841, -0.693], [0.0, 3.921, -0.693], [-3.921, 3.921, -0.693], [-7.841, 7.841, -0.693], [0.0, 0.0, -0.693], [-7.841, 5.881, 0.693], [0.0, 5.881, 0.693], [-3.921, 5.881, 0.693], [-7.841, 9.802, 0.693], [0.0, 1.96, 0.693], [-1.96, 5.881, 2.079], [1.96, 1.96, 2.079], [-1.96, 1.96, 2.079], [-5.881, 5.881, 2.079], [-5.881, 9.802, 2.079], [-5.881, 3.921, 3.465], [1.96, 3.921, 3.465], [-1.96, 3.921, 3.465], [-5.881, 7.841, 3.465], [-9.802, 7.841, 3.465], [0.0, 3.921, 4.852], [-7.841, 7.841, 4.852], [0.0, 0.0, 4.852], [-3.921, 3.921, 4.852], [-3.921, 7.841, 4.852], [0.007, 5.874, 6.232], [-7.823, 9.81, 6.298], [0.023, 1.96, 6.238], [-3.952, 5.878, 6.259], [-7.861, 5.884, 6.181], [-5.971, 5.883, 7.599], [-1.95, 5.907, 7.606], [-1.934, 1.955, 7.617], [-5.808, 9.752, 7.646], [1.945, 1.971, 7.701], [-1.999, 3.922, 8.95], [-2.045, 7.875, 9.006], [-5.792, 7.771, 9.057], [-9.636, 7.794, 9.026], [1.969, 4.011, 9.202], [0.031, 2.043, 9.851], [-3.955, 4.093, 10.283], [-0.118, 4.711, 10.342], [-3.88, 7.002, 10.343], [-7.686, 11.245, 10.354], [-7.713, 8.176, 10.401], [1.782, 4.144, 12.278], [-5.684, 7.653, 12.281], [-1.287, 3.298, 12.257], [-6.543, 4.558, 12.279], [0.841, 1.104, 12.336], [-0.399, 6.336, 12.325], [-8.72, 6.784, 12.443], [-7.835, 9.801, 12.408], [-3.51, 5.465, 12.458], [-2.608, 1.963, 13.508], [-6.963, 6.322, 13.512], [0.423, 2.864, 13.519], [-1.724, 5.027, 13.547], [-6.106, 9.36, 13.566], [-3.921, 7.256, 13.57], [-4.819, 4.164, 13.568], [3.477, 3.751, 13.589], [-9.155, 8.503, 13.584], [-0.804, 1.635, 14.817], [-5.335, 5.929, 14.823], [-0.077, 4.603, 14.806], [-3.026, 3.617, 14.824], [-4.344, 8.88, 14.829], [2.191, 2.325, 14.833], [-2.088, 6.855, 14.831], [-10.552, 7.223, 14.851], [-7.328, 8.144, 14.858], [-1.298, 3.31, 16.145], [-7.836, 9.83, 16.162], [-6.52, 4.608, 16.149], [-5.643, 7.657, 16.159], [-0.415, 6.346, 16.15], [0.874, 1.129, 16.153], [-1.637, 5.022, 17.468], [3.582, 3.719, 17.473], [-6.869, 6.324, 17.467], [-3.929, 7.304, 17.47], [-2.623, 2.091, 17.47], [-9.165, 8.616, 17.472], [-4.854, 4.095, 17.537], [0.368, 2.795, 17.53], [-6.158, 9.325, 17.534], [-5.214, 5.919, 18.75], [0.008, 4.62, 18.752], [-10.443, 7.231, 18.747], [-2.164, 6.783, 18.756], [-0.859, 1.568, 18.752], [-7.387, 8.096, 18.752], [-3.033, 3.735, 18.76], [2.194, 2.435, 18.749], [-4.335, 8.958, 18.754], [-3.391, 5.559, 19.984], [1.833, 4.262, 19.97], [-8.617, 6.867, 19.965], [-0.401, 6.266, 20.04], [0.91, 1.046, 20.026], [-5.618, 7.568, 20.033], [-6.605, 4.631, 20.035], [-1.383, 3.337, 20.047], [-7.913, 9.871, 20.027], [-2.61, 2.011, 21.36], [-9.126, 8.543, 21.331], [-3.905, 7.215, 21.358], [-6.936, 6.348, 21.343], [-1.732, 5.053, 21.369], [3.499, 3.755, 21.335]]}}], "notes_on_the_results": {"notes": ["the search could add or remove atoms at the chemical potentials given, as if from a reservoir, and the interface energy includes what that gained; had the two crystals been their only source, with pure elements left over, the same cells would give 1.76 J/m², or less if those elements reacted in turn"]}, "run_times": ["structure search with the learned potential PET-MAD, 5 runs (171 to 214 atoms): 500 to 1,013 s each on 16 vCPUs (AMD EPYC, Intel Xeon).", "r²SCAN relaxation in our DFT code, 2 runs (171 to 178 atoms): 387 to 496 s each on 16 vCPUs (AMD EPYC).", "r²SCAN single point in our DFT code (171 atoms): 685 s on 16 vCPUs (AMD EPYC).", "r²SCAN single point in our DFT code (178 atoms): 160 s on 16 vCPUs (AMD EPYC)."]}